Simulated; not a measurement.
{"series": "on bare Co(0001): AlMe₃ monomer loses one Me after another, the first as it arrives from the gas", "what_changes": "the number of ligands already lost", "about": "These values are gathered from the members' own records, and the series may have further members that aren't given here. A pair of members is compared in the methods that have both. The methods disagree on it if two put it in opposite orders, each by more than any stated margin, and it's otherwise too close to tell if one is within that margin. Signs are counted likewise. A percentage is null where the mean size is within the margin. Agreement between methods doesn't show that they're right.", "quantities": [{"quantity": "the barrier from the lowest earlier minimum on the surface to the saddle, in eV", "methods_and_checks": [{"for": ["0"], "about": "Plane-wave PAW DFT on slabs in the DFT code, with no zero-point terms. A learned potential proposed the structures, r²SCAN+rVV10 converged them, and any other method is a single point on those. This sort of step missed our check against measurements. Against 10 barriers from the gas to the dissociation of H₂, CH₄ and NH₃ on elemental metals, derived from experiments, r²SCAN+rVV10 was off by 0.34 eV on average (55% of their mean size), and too low in 9. Of 24 differences over 0.3 eV between those cases, r²SCAN+rVV10 had the right sign in 24, and was off by 0.26 eV (35%) on average. Most of the references are for a rigid face, where ours relaxes. That of H₂ on Ru is on the way in from the gas, where ours is a later saddle. No precursor was checked. The methods' agreement is therefore also counted without them."}, {"for": ["1", "2"], "about": "Plane-wave PAW DFT on slabs in the DFT code, with no zero-point terms. A learned potential proposed the structures, r²SCAN+rVV10 converged them, and any other method is a single point on those. This sort of step hasn't been checked against measurements. Where 17 of our saddles' energies from the gas were set against experiments, mostly for small molecules on silicon and metals, r²SCAN+rVV10 was off by 0.38 eV on average (70% of their mean size), and too low in 16. On the same structures the error was 0.30 eV (55%) in rev-vdW-DF2, 0.28 eV (51%) in RPBE. The methods' agreement is therefore also counted without them."}], "members": [{"member": "0", "note": "Other bonds changed too, so its value isn't this step's."}, {"member": "1", "r²SCAN+rVV10": 0.09, "rev-vdW-DF2": 0.09, "RPBE": 0.26}, {"member": "2", "r²SCAN+rVV10": 1.3, "rev-vdW-DF2": 1.24, "RPBE": 1.66}], "agreement": {"margin": 0.03, "rev-vdW-DF2 against r²SCAN+rVV10": {"on_each_member's_sign": {"agree": 2, "disagree": 0}, "on_each_pair's_order": {"agree": 1, "disagree": 0}, "mean_difference": -0.03, "mean_absolute_difference_as_percent_of_the_mean_size": 4.3, "mean_absolute_difference_in_changes_between_members_as_percent_of_their_mean_size": 5.0}, "RPBE against r²SCAN+rVV10": {"on_each_member's_sign": {"agree": 2, "disagree": 0}, "on_each_pair's_order": {"agree": 1, "disagree": 0}, "mean_difference": 0.265, "mean_absolute_difference_as_percent_of_the_mean_size": 38.1, "mean_absolute_difference_in_changes_between_members_as_percent_of_their_mean_size": 15.7}}}, {"quantity": "the largest rise on the whole way from the reactants to the products, any desorption included, in eV", "methods_and_checks": [{"for": ["0"], "about": "Plane-wave PAW DFT on slabs in the DFT code, with no zero-point terms. A learned potential proposed the structures, r²SCAN+rVV10 converged them, and any other method is a single point on those. This sort of step missed our check against measurements. Against 10 barriers from the gas to the dissociation of H₂, CH₄ and NH₃ on elemental metals, derived from experiments, r²SCAN+rVV10 was off by 0.34 eV on average (55% of their mean size), and too low in 9. Of 24 differences over 0.3 eV between those cases, r²SCAN+rVV10 had the right sign in 24, and was off by 0.26 eV (35%) on average. Most of the references are for a rigid face, where ours relaxes. That of H₂ on Ru is on the way in from the gas, where ours is a later saddle. No precursor was checked. The methods' agreement is therefore also counted without them."}, {"for": ["1", "2"], "about": "Plane-wave PAW DFT on slabs in the DFT code, with no zero-point terms. A learned potential proposed the structures, r²SCAN+rVV10 converged them, and any other method is a single point on those. This sort of step hasn't been checked against measurements. Where 17 of our saddles' energies from the gas were set against experiments, mostly for small molecules on silicon and metals, r²SCAN+rVV10 was off by 0.38 eV on average (70% of their mean size), and too low in 16. On the same structures the error was 0.30 eV (55%) in rev-vdW-DF2, 0.28 eV (51%) in RPBE. The methods' agreement is therefore also counted without them."}], "members": [{"member": "0", "note": "Other bonds changed too, so its value isn't this step's."}, {"member": "1", "r²SCAN+rVV10": 0.09, "rev-vdW-DF2": 0.09, "RPBE": 0.26}, {"member": "2", "r²SCAN+rVV10": 1.3, "rev-vdW-DF2": 1.24, "RPBE": 1.66}], "agreement": {"margin": 0.03, "rev-vdW-DF2 against r²SCAN+rVV10": {"on_each_member's_sign": {"agree": 2, "disagree": 0}, "on_each_pair's_order": {"agree": 1, "disagree": 0}, "mean_difference": -0.03, "mean_absolute_difference_as_percent_of_the_mean_size": 4.3, "mean_absolute_difference_in_changes_between_members_as_percent_of_their_mean_size": 5.0}, "RPBE against r²SCAN+rVV10": {"on_each_member's_sign": {"agree": 2, "disagree": 0}, "on_each_pair's_order": {"agree": 1, "disagree": 0}, "mean_difference": 0.265, "mean_absolute_difference_as_percent_of_the_mean_size": 38.1, "mean_absolute_difference_in_changes_between_members_as_percent_of_their_mean_size": 15.7}}}, {"quantity": "the reaction energy, in eV", "methods_and_checks": [{"for": ["0"], "about": "Plane-wave PAW DFT on slabs in the DFT code, with no zero-point terms. A learned potential proposed the structures, r²SCAN+rVV10 converged them, and any other method is a single point on those. This sort of step missed our check against measurements. Against 10 barriers from the gas to the dissociation of H₂, CH₄ and NH₃ on elemental metals, derived from experiments, r²SCAN+rVV10 was off by 0.34 eV on average (55% of their mean size), and too low in 9. Of 24 differences over 0.3 eV between those cases, r²SCAN+rVV10 had the right sign in 24, and was off by 0.26 eV (35%) on average. Most of the references are for a rigid face, where ours relaxes. That of H₂ on Ru is on the way in from the gas, where ours is a later saddle. No precursor was checked. The methods' agreement is therefore also counted without them."}, {"for": ["1", "2"], "about": "Plane-wave PAW DFT on slabs in the DFT code, with no zero-point terms. A learned potential proposed the structures, r²SCAN+rVV10 converged them, and any other method is a single point on those. This sort of step hasn't been checked against measurements. Where 17 of our saddles' energies from the gas were set against experiments, mostly for small molecules on silicon and metals, r²SCAN+rVV10 was off by 0.38 eV on average (70% of their mean size), and too low in 16. On the same structures the error was 0.30 eV (55%) in rev-vdW-DF2, 0.28 eV (51%) in RPBE. The methods' agreement is therefore also counted without them."}], "members": [{"member": "0", "note": "Its own record lists a doubt.", "r²SCAN+rVV10": -1.94, "rev-vdW-DF2": -1.66, "RPBE": -0.42}, {"member": "1", "r²SCAN+rVV10": -0.55, "rev-vdW-DF2": -0.46, "RPBE": -0.26}, {"member": "2", "r²SCAN+rVV10": 0.83, "rev-vdW-DF2": 0.74, "RPBE": 1.26}], "agreement": {"margin": 0.03, "rev-vdW-DF2 against r²SCAN+rVV10": {"on_each_member's_sign": {"agree": 3, "disagree": 0}, "on_each_pair's_order": {"agree": 3, "disagree": 0}, "mean_difference": 0.0933, "mean_absolute_difference_as_percent_of_the_mean_size": 13.9, "mean_absolute_difference_in_changes_between_members_as_percent_of_their_mean_size": 13.4}, "RPBE against r²SCAN+rVV10": {"on_each_member's_sign": {"agree": 3, "disagree": 0}, "on_each_pair's_order": {"agree": 3, "disagree": 0}, "mean_difference": 0.747, "mean_absolute_difference_as_percent_of_the_mean_size": 67.5, "mean_absolute_difference_in_changes_between_members_as_percent_of_their_mean_size": 44.4}}}]}